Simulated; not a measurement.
{"formula": "Sr2ZnMoN4", "space_group": "Pmmn", "property": "effective masses", "method": {"name": "r²SCAN without spin–orbit coupling or phonons, as the bare bands' conductivity masses, averaged over each edge's carriers at 300 K", "program": "The DFT code and BoltzTraP2 26.3.1", "known_error": "In our tests against HSE06 with spin–orbit coupling, r²SCAN's mean masses were 8% off for the electrons of 12 semiconductors and 13% off for the holes of nine, which were mostly too light."}, "notes": ["A carrier's mass is the harmonic mean over directions.", "The distance to the next band is the least at one k-point, among the states within 0.1 eV of the edge.", "Coordinates of k are in the reciprocal axes of the conventional cell.", "The remaining notes are on the crystal's structure and ground state.", "The gap in r²SCAN is typically 20 to 30% too narrow, by our tests."], "values": {"electron_mass_mₑ": 0.91, "electron_masses_by_direction_mₑ": {"along b": 0.63, "along a": 0.7, "along c": 3.3}, "electron_density_of_states_mass_mₑ": 1.4, "effective_density_of_conduction_states_at_300_K_per_cm3": 4.4e+19, "conduction_bottom_at": "zone-boundary point k = (0, 0, 0.5)", "distance_to_the_next_conduction_band_eV": 0.96, "hole_mass_mₑ": 2.2, "hole_masses_by_direction_mₑ": {"along a": 1.2, "along c": 2.7, "along b": 5.1}, "hole_density_of_states_mass_mₑ": 3.6, "effective_density_of_valence_states_at_300_K_per_cm3": 1.7e+20, "valence_top_at": "near k = (0, 0.22, 0.49)", "distance_to_the_next_valence_band_eV": 0.0}, "structure": {"origin_choice": 2, "cell": {"a": 5.843, "b": 6.991, "c": 6.164}, "sites": [["Sr", "4e", 0.25, 0.0002, 0.2409], ["Zn", "2a", 0.25, 0.25, 0.7851], ["Mo", "2b", 0.25, 0.75, 0.8017], ["N", "4e", 0.25, 0.5183, 0.6475], ["N", "4f", 0.5026, 0.25, 0.0133]], "relaxed_in": "r²SCAN", "starting_structure": "a calculated one from the Alexandria database"}, "ground_state": {"method": "r²SCAN", "program": "dft", "energy_above_hull_meV_per_atom": 21, "magnetic_order": "none"}, "run_times": {"this_property": ["r²SCAN single point with band energies, 3 runs (16 atoms, 36 k-points): from 10 s (bands at 2 k-points) to 23 s (bands at 45 k-points) on 4 vCPUs (AMD EPYC), summing to 48 s.", "r²SCAN single point with band energies, 4 runs (16 atoms, 36 k-points): from 10 s (bands at 254 k-points) to 29 s (bands at 320 k-points) on 16 vCPUs (AMD EPYC), summing to 67 s.", "BoltzTraP2, band interpolation and Boltzmann transport (16 atoms, 5 bands, 553 irreducible k-points): 18 s on 4 vCPUs (AMD EPYC).", "Together these used 22 vCPU-minutes."]}}